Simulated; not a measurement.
{"formula": "K3Bi2NpTe6", "space_group": "C2/m", "property": "Mössbauer parameters", "of": {"nucleus": "237Np"}, "method": {"name": "r²SCAN+rVV10", "program": "dft", "known_error": "In our tests its isomer shifts missed 6 measured ones by 6 mm/s on average, of a range of 92."}, "notes": ["The parameters are for atoms at rest. They are calculated with harder PAW data than usual. Velocities are for the γ ray of 59.54 keV. The coupling is eQVzz, for the ground level's tabulated quadrupole moment Q of +3886 mb (Stone, IAEA, INDC(NDS)-0833, 2021).", "The isomer shift is against NpAl₂, from the density at the nucleus by a straight line that is fitted to the measured shifts of 6 sites. So few sites, of which only one is in a metal, make the known error itself unsure. The one of Np(VI) was missed by 16 mm/s when it was left out of the fit. We haven't compared this nucleus's calculated couplings with measured ones.", "Spin–orbit coupling is left out, which can move the gradients at and beside Bi, Np and Te. In our tests it moved some heavy elements' by next to nothing, and Bi's in Bi₂Se₃ by over half.", "The gradients are those of the magnetic state, whose order, uneven filling of the orbitals or slight distortion can give a site a gradient or an asymmetry that the structure's symmetry forbids.", "The remaining notes are on the crystal's structure and ground state.", "A partly filled 5f shell has several states in r²SCAN, and a calculation can end in one that is up to 0.1 eV per atom above the lowest, with another gap and another ranking of the magnetic orders.", "The ground state's moments on neptunium are the spins alone, without the orbital moments that spin–orbit coupling brings. The real moments on neptunium, and their order, may be quite different, or they may vanish.", "The ground state's band edges weren't searched for again with spin–orbit coupling, so its gap with that may be too wide. The ground state's two gaps alone don't show whether spin–orbit coupling has inverted the bands.", "With moments on an open 5f shell, the gap in r²SCAN+rVV10 was typically one to two thirds of HSE06's in our tests, both without spin–orbit coupling, which may narrow them.", "With spin–orbit coupling a gap in r²SCAN+rVV10 is usually too narrow, unless the bands are inverted, so it needn't be nearer the real one than the gap without.", "r²SCAN+rVV10 can choose the wrong magnetic order, or give one to a crystal that really has none."], "structure": {"cell": {"a": 7.882, "b": 13.651, "c": 8.569, "beta": 107.86}, "sites": [["K", "2a", 0, 0, 0], ["K", "4g", 0, 0.3331, 0], ["Bi", "4h", 0, 0.1667, 0.5], ["Np", "2d", 0, 0.5, 0.5], ["Te", "4i", 0.2366, 0, 0.7163], ["Te", "8j", 0.2398, 0.3322, 0.716]], "relaxed_in": "r²SCAN+rVV10", "starting_structure": "a calculated one from the Alexandria database"}, "values": {"sites": {"Np": {"isomer_shift_mm_per_s": 23, "quadrupole_coupling_mm_per_s": null}}}, "ground_state": {"method": "r²SCAN+rVV10", "program": "dft", "energy_above_hull_meV_per_atom": 5, "magnetic_order": "antiferromagnetic"}, "notes_on_the_results": {"notes": ["At Np the calculation gives a quadrupole coupling eQVzz of +3.55 mm/s, from Vzz = +1.82 at 55° to its shortest bond (to Te) and η = 0.10, with Vzz in 10²¹ V/m².", "No quadrupole coupling is given as a value, since the f shell may be partly filled, and this calculation can't be relied on for which of its orbitals are filled.", "No hyperfine field is given, since at Np it usually comes mostly from the 5f electrons' orbital moment, which needs spin–orbit coupling.", "The remaining notes are on the crystal's structure and ground state.", "The spins lie 7.9 Å or more apart and hardly couple, so they would be paramagnetic at all but the lowest temperatures."]}, "run_times": {"this_property": ["r²SCAN+rVV10 single point with electric field gradients (24 atoms, 64 k-points, spin-polarised, 800 eV cutoff): 9.5 min on 32 vCPUs (Intel Xeon)."]}}